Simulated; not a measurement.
{"material": "amorphous In₀.₈La₀.₂O₁.₅ on monolayer MoTe₂", "family": "amorphous insulators on monolayer channels", "design": {"channel": "MoTe2", "host": "In", "guest": "La", "share": 0.2, "nitrogen": 0}, "what": "one periodic stack of amorphous In₀.₈La₀.₂O₁.₅ and monolayer MoTe₂, with two interfaces", "formula": "In48La12Mo12H8O94Te24", "method": "A stack is periodic, with one perfect trigonal prismatic sheet of 12 formula units between the two faces of a film of the insulator. The film was melted and quenched alone by the learned potential PET-MAD, with every mass set to 25 u, and four hydrogens on each face, which extra anions balance (two H₂O in an oxide). Restraints kept it within 21 Å, the anions apart, and each hydrogen on an anion near its face. That potential, with D3's dispersion, laid the sheet on the film and set the stack's height. Then r²SCAN+rVV10 relaxed its atoms for up to about eight steps at Γ, and r²SCAN at one other k-point lined up the sheet and the film's middle by the potentials at their atoms. The insulator's edges are medians over 6 cells of the glass alone, which PET-MAD quenched and r²SCAN relaxed. They are from PBE0 with 1/ε∞ of exact exchange, in one snapshot of PET-MAD's zero-point and 300 K vibrations. The sheet is cut from the 2H crystal, as r²SCAN+rVV10 relaxes that. Its edges are the free sheet's in HSE06, each moved as spin–orbit coupling moves r²SCAN's. The code is our DFT code, but for the crystal, the spin–orbit shifts and the glass's ε∞, which are VASP's.", "check_against_measurements": {"summary": "This method failed its check, against 20 barriers for holes by photoemission on MoS₂ and WS₂ of one or more layers. A change of insulator was 1.31 eV off (root mean square), where 0.5 was allowed and predicting no change gives 1.28. The values were 1.0 eV off, and the worst, one each of TiO₂ and ZnO, 2.5 eV. Three changes of channel on silica were 0.95 eV off, against 0.57. Six conduction edges by internal photoemission were from 0.4 eV too low to 1.4 eV too high. These figures are from before hydrogen was tethered to the anions in the melt. The channel's gap, which the barrier for electrons subtracts, is unchecked, as are the density, the permittivity and the bonds.", "properties": {}}, "caveats": ["The barriers rest on the dipoles of the film's faces, which the potential and the assumed amount of hydrogen set, and the standard errors leave that out. The potential feels no long-range field, and nothing keeps a film unpolarised. So a stack's barriers are for the film's middle, between faces whose own can differ by 2 eV. An insulator that is grown on a sheet may meet it quite differently, and its screening of the sheet's gap isn't included.", "A stack has a gap if r²SCAN gives it over 0.3 eV at its one k-point. The others are averaged in, and the mean is unsound if they are the majority.", "By our own rule, a cell is partly crystallised if its cations' strongest Bragg peak is over half a perfect crystal's. Glassy ones have 0.15 to 0.4 of it, and some lie between.", "The hybrid's gaps of these glasses can miss those of real films by about 2 eV either way. Silica's is 9.9 eV against a measured 8.9 (Afanas'ev and Stesmans, 2000).", "The quick quench leaves defects in some films, such as molecules of water, or silicon with under four anions."], "this_stack": {"electron_barrier_ev": 0.238, "hole_barrier_ev": 1.565, "r2scan_gap_at_one_k_point_ev": 1.407}, "mean_of_all_stacks": {"electron_barrier_ev": 0.03, "hole_barrier_ev": 1.776, "percent_with_a_gap": 100.0}, "partly_crystallised": false, "strongest_bragg_peak_of_the_cations": 0.271, "closest_pair_across_without_hydrogen": {"atoms": "Te–O", "angstrom": 2.97}, "hydrogens_on_no_anion": 0, "oxygens_with_two_or_more_hydrogens": 0, "quench_ps": 15.6, "structure_from_learned_potential": {"lattice_angstrom": [[12.271, 0.0, 0.0], [-6.135, 10.627, 0.0], [0.0, 0.0, 26.357]], "sites_fractional": [["Mo", 0.1828, 0.677, 0.0609], ["Te", 0.8475, 0.3421, 0.993], ["Te", 0.8492, 0.3446, 0.1296], ["Mo", 0.3501, 0.0112, 0.064], ["Te", 0.0157, 0.6774, 0.9931], ["Te", 0.0158, 0.6769, 0.1289], ["Mo", 0.1807, 0.1755, 0.0637], ["Te", 0.8476, 0.8423, 0.994], ["Te", 0.8473, 0.8439, 0.1296], ["Mo", 0.3477, 0.5107, 0.0632], ["Te", 0.0178, 0.177, 0.9932], ["Te", 0.0135, 0.1771, 0.1302], ["Mo", 0.5151, 0.8436, 0.0631], ["Te", 0.183, 0.5088, 0.9928], ["Te", 0.1793, 0.5093, 0.1294], ["Mo", 0.5196, 0.343, 0.0647], ["Te", 0.1842, 0.0111, 0.9948], ["Te", 0.1814, 0.0091, 0.131], ["Mo", 0.681, 0.6751, 0.0622], ["Te", 0.3523, 0.3425, 0.9987], ["Te", 0.3498, 0.344, 0.131], ["Mo", 0.8486, 0.011, 0.0616], ["Te", 0.5138, 0.6761, 0.9948], ["Te", 0.5147, 0.6756, 0.131], ["Mo", 0.6826, 0.1768, 0.0624], ["Te", 0.3509, 0.8468, 0.9947], ["Te", 0.3475, 0.8414, 0.1311], ["Mo", 0.8486, 0.51, 0.0611], ["Te", 0.5153, 0.1769, 0.9952], ["Te", 0.5184, 0.1756, 0.1324], ["Mo", 0.0153, 0.8442, 0.062], ["Te", 0.68, 0.5078, 0.9941], ["Te", 0.6857, 0.5121, 0.1311], ["Mo", 0.0149, 0.343, 0.0609], ["Te", 0.6803, 0.0095, 0.9941], ["Te", 0.6828, 0.0103, 0.1307], ["O", 0.5967, 0.1986, 0.6402], ["O", 0.7354, 0.1233, 0.5825], ["O", 0.5975, 0.3335, 0.7373], ["La", 0.5601, 0.9156, 0.4116], ["O", 0.2323, 0.3904, 0.8015], ["O", 0.6388, 0.4884, 0.3698], ["O", 0.6702, 0.4766, 0.2524], ["O", 0.9516, 0.1783, 0.7579], ["O", 0.3973, 0.7317, 0.4619], ["In", 0.9318, 0.7966, 0.3185], ["In", 0.9344, 0.6854, 0.4534], ["O", 0.2663, 0.7883, 0.7656], ["In", 0.2348, 0.8145, 0.3439], ["O", 0.3345, 0.507, 0.3372], ["In", 0.7296, 0.4946, 0.7794], ["In", 0.4228, 0.4204, 0.8246], ["In", 0.5972, 0.5949, 0.2622], ["O", 0.7093, 0.219, 0.7991], ["O", 0.9297, 0.0297, 0.5346], ["O", 0.9321, 0.6388, 0.2942], ["O", 0.3769, 0.1225, 0.2315], ["O", 0.4756, 0.5353, 0.4259], ["In", 0.5445, 0.1314, 0.3433], ["O", 0.9823, 0.8491, 0.4958], ["In", 0.2638, 0.9556, 0.6151], ["O", 0.2269, 0.2969, 0.6996], ["O", 0.1848, 0.2028, 0.2429], ["O", 0.9435, 0.3019, 0.4085], ["O", 0.474, 0.2766, 0.4585], ["O", 0.1036, 0.62, 0.6547], ["In", 0.4414, 0.4088, 0.3575], ["O", 0.6054, 0.7668, 0.3727], ["O", 0.2072, 0.9379, 0.8321], ["In", 0.5107, 0.2113, 0.8091], ["O", 0.5268, 0.7222, 0.2567], ["O", 0.0785, 0.3377, 0.6101], ["In", 0.139, 0.1239, 0.6528], ["O", 0.873, 0.7824, 0.3964], ["O", 0.4723, 0.0725, 0.8664], ["O", 0.4834, 0.9646, 0.4849], ["In", 0.9036, 0.8299, 0.7371], ["O", 0.1425, 0.9299, 0.3281], ["O", 0.9485, 0.0817, 0.6408], ["O", 0.4868, 0.8268, 0.5974], ["O", 0.3829, 0.9841, 0.3767], ["In", 0.3547, 0.6054, 0.404], ["O", 0.7349, 0.661, 0.7612], ["O", 0.0703, 0.2466, 0.3372], ["O", 0.478, 0.4196, 0.647], ["In", 0.2743, 0.4844, 0.7303], ["O", 0.5035, 0.8841, 0.8166], ["O", 0.3046, 0.3446, 0.8922], ["La", 0.5187, 0.7242, 0.5293], ["In", 0.8284, 0.0303, 0.7044], ["O", 0.0046, 0.9251, 0.2519], ["O", 0.9472, 0.4403, 0.3242], ["O", 0.9445, 0.3093, 0.2432], ["O", 0.4543, 0.4965, 0.7499], ["In", 0.2076, 0.3588, 0.2874], ["In", 0.1117, 0.4596, 0.5122], ["In", 0.4574, 0.2499, 0.6108], ["La", 0.1397, 0.0736, 0.5196], ["In", 0.4205, 0.3205, 0.7143], ["In", 0.8775, 0.9406, 0.457], ["O", 0.1949, 0.3238, 0.5009], ["O", 0.9036, 0.4388, 0.5996], ["O", 0.7343, 0.9825, 0.8679], ["O", 0.0784, 0.0283, 0.7271], ["In", 0.3333, 0.8693, 0.8426], ["O", 0.3224, 0.1268, 0.6715], ["O", 0.2015, 0.788, 0.5745], ["O", 0.0967, 0.4748, 0.7356], ["In", 0.9169, 0.3387, 0.7788], ["O", 0.3658, 0.7487, 0.3558], ["La", 0.0346, 0.5399, 0.2498], ["O", 0.6668, 0.2775, 0.2954], ["O", 0.8261, 0.9273, 0.7773], ["O", 0.7272, 0.566, 0.4756], ["In", 0.4784, 0.1251, 0.4947], ["In", 0.102, 0.2733, 0.4172], ["O", 0.2553, 0.7153, 0.8887], ["In", 0.2955, 0.7082, 0.6226], ["In", 0.7976, 0.2032, 0.4597], ["O", 0.6481, 0.0188, 0.6955], ["O", 0.8478, 0.2987, 0.7033], ["In", 0.3478, 0.6604, 0.2852], ["O", 0.5836, 0.3986, 0.8353], ["O", 0.4214, 0.0771, 0.5722], ["O", 0.2673, 0.215, 0.5866], ["O", 0.499, 0.5963, 0.8619], ["O", 0.6843, 0.259, 0.4992], ["In", 0.2014, 0.0398, 0.2611], ["In", 0.668, 0.5532, 0.5529], ["O", 0.7802, 0.0372, 0.4329], ["O", 0.3597, 0.8933, 0.6653], ["In", 0.0027, 0.4149, 0.6588], ["In", 0.5114, 0.2941, 0.2619], ["In", 0.6732, 0.6655, 0.415], ["In", 0.6532, 0.1976, 0.7149], ["In", 0.7776, 0.4728, 0.3225], ["In", 0.8991, 0.0832, 0.83], ["O", 0.5299, 0.7606, 0.7352], ["O", 0.0423, 0.7868, 0.727], ["O", 0.2666, 0.5857, 0.5565], ["O", 0.61, 0.3682, 0.5663], ["In", 0.7336, 0.2968, 0.577], ["In", 0.3822, 0.3814, 0.4761], ["In", 0.4631, 0.8862, 0.7338], ["O", 0.8566, 0.5118, 0.4084], ["O", 0.4707, 0.0652, 0.7527], ["O", 0.8333, 0.0245, 0.2774], ["La", 0.2965, 0.419, 0.5973], ["O", 0.2089, 0.5025, 0.2472], ["O", 0.6974, 0.7914, 0.4778], ["O", 0.0628, 0.0847, 0.4347], ["O", 0.0979, 0.9597, 0.6079], ["In", 0.6693, 0.8663, 0.3037], ["O", 0.3447, 0.5835, 0.663], ["In", 0.9252, 0.1747, 0.5758], ["In", 0.6728, 0.3853, 0.4396], ["O", 0.7953, 0.8438, 0.6783], ["In", 0.02, 0.5037, 0.3976], ["O", 0.9399, 0.2943, 0.5158], ["O", 0.4246, 0.2238, 0.3367], ["La", 0.8692, 0.8529, 0.5908], ["O", 0.273, 0.0158, 0.4757], ["O", 0.2157, 0.7269, 0.2742], ["O", 0.3411, 0.2209, 0.7846], ["O", 0.168, 0.4883, 0.4323], ["La", 0.857, 0.2101, 0.3236], ["In", 0.6311, 0.0637, 0.8482], ["O", 0.908, 0.5126, 0.7781], ["O", 0.9532, 0.2871, 0.8525], ["O", 0.4283, 0.4147, 0.2743], ["O", 0.8568, 0.6583, 0.5839], ["In", 0.082, 0.6437, 0.7373], ["In", 0.1416, 0.1952, 0.7694], ["O", 0.4699, 0.5027, 0.5365], ["In", 0.007, 0.6304, 0.5807], ["O", 0.6501, 0.6943, 0.5928], ["O", 0.2865, 0.2959, 0.405], ["La", 0.2426, 0.9747, 0.7415], ["O", 0.0841, 0.1411, 0.8464], ["O", 0.1166, 0.7149, 0.4069], ["O", 0.6328, 0.0162, 0.3286], ["La", 0.6247, 0.7778, 0.8111], ["La", 0.2592, 0.8075, 0.4846], ["O", 0.7552, 0.7535, 0.2889], ["La", 0.2571, 0.0888, 0.3951], ["In", 0.1311, 0.3281, 0.8696], ["O", 0.042, 0.6031, 0.5027], ["In", 0.5595, 0.0123, 0.6177], ["La", 0.5841, 0.6511, 0.6792], ["O", 0.671, 0.2222, 0.4026], ["H", 0.8971, 0.0049, 0.2669], ["H", 0.9462, 0.2518, 0.2189], ["H", 0.2531, 0.2426, 0.2188], ["H", 0.9607, 0.8885, 0.2206], ["H", 0.1692, 0.6921, 0.8952], ["H", 0.4754, 0.585, 0.8971], ["H", 0.2797, 0.2568, 0.8963], ["H", 0.2133, 0.9979, 0.857]]}, "structure_after_r2scan": {"lattice_angstrom": [[12.271, 0.0, 0.0], [-6.135, 10.627, 0.0], [0.0, 0.0, 26.357]], "sites_fractional": [["Mo", 0.2279, 0.7412, 0.0585], ["Te", 0.894, 0.4093, 0.9916], ["Te", 0.8951, 0.4105, 0.1269], ["Mo", 0.3944, 0.076, 0.0599], ["Te", 0.061, 0.7415, 0.9905], ["Te", 0.0623, 0.744, 0.127], ["Mo", 0.229, 0.2404, 0.0594], ["Te", 0.8933, 0.9076, 0.9897], ["Te", 0.8939, 0.91, 0.1256], ["Mo", 0.3942, 0.5772, 0.0611], ["Te", 0.0647, 0.2455, 0.9913], ["Te", 0.0606, 0.2407, 0.1264], ["Mo", 0.5626, 0.9102, 0.0592], ["Te", 0.2295, 0.5747, 0.9907], ["Te", 0.2272, 0.5772, 0.1282], ["Mo", 0.5656, 0.4099, 0.0613], ["Te", 0.23, 0.0757, 0.9906], ["Te", 0.2269, 0.0735, 0.128], ["Mo", 0.7269, 0.7408, 0.0584], ["Te", 0.4001, 0.4124, 0.9945], ["Te", 0.3946, 0.4079, 0.1288], ["Mo", 0.8925, 0.076, 0.0573], ["Te", 0.5593, 0.7415, 0.9913], ["Te", 0.5632, 0.7438, 0.128], ["Mo", 0.7272, 0.2409, 0.0598], ["Te", 0.3947, 0.9093, 0.9911], ["Te", 0.3943, 0.9079, 0.1276], ["Mo", 0.8936, 0.5776, 0.0593], ["Te", 0.5616, 0.243, 0.9916], ["Te", 0.5614, 0.2401, 0.129], ["Mo", 0.0617, 0.9098, 0.0581], ["Te", 0.7268, 0.5737, 0.9906], ["Te", 0.7296, 0.5793, 0.1287], ["Mo", 0.0634, 0.4107, 0.0593], ["Te", 0.7252, 0.0769, 0.9899], ["Te", 0.7292, 0.0751, 0.1278], ["O", 0.5862, 0.1829, 0.642], ["O", 0.7213, 0.1067, 0.5823], ["O", 0.5872, 0.3148, 0.7383], ["La", 0.5467, 0.8969, 0.4111], ["O", 0.2204, 0.3675, 0.806], ["O", 0.6223, 0.4691, 0.3676], ["O", 0.699, 0.4804, 0.25], ["O", 0.9395, 0.156, 0.7592], ["O", 0.3837, 0.7098, 0.4594], ["In", 0.9403, 0.8094, 0.3178], ["In", 0.9188, 0.6744, 0.4515], ["O", 0.2553, 0.7698, 0.7674], ["In", 0.2257, 0.8015, 0.3442], ["O", 0.3028, 0.477, 0.3314], ["In", 0.7191, 0.4753, 0.7807], ["In", 0.4102, 0.3955, 0.8276], ["In", 0.6176, 0.5954, 0.2625], ["O", 0.6998, 0.1971, 0.8], ["O", 0.913, 0.0104, 0.5356], ["O", 0.9379, 0.6455, 0.301], ["O", 0.3881, 0.1359, 0.2245], ["O", 0.4589, 0.5156, 0.4199], ["In", 0.525, 0.1162, 0.3434], ["O", 0.9611, 0.8303, 0.4972], ["In", 0.2509, 0.9364, 0.6139], ["O", 0.2152, 0.2789, 0.7019], ["O", 0.2098, 0.2312, 0.2494], ["O", 0.9273, 0.2919, 0.4114], ["O", 0.4575, 0.2551, 0.4573], ["O", 0.0923, 0.6004, 0.6562], ["In", 0.4176, 0.3889, 0.3499], ["O", 0.5956, 0.7523, 0.3688], ["O", 0.1961, 0.9254, 0.8307], ["In", 0.5015, 0.1924, 0.8101], ["O", 0.523, 0.7063, 0.2562], ["O", 0.0693, 0.3211, 0.6105], ["In", 0.1269, 0.1075, 0.6541], ["O", 0.8608, 0.7725, 0.3958], ["O", 0.4641, 0.0572, 0.8681], ["O", 0.4735, 0.9452, 0.4867], ["In", 0.8909, 0.8098, 0.7381], ["O", 0.1471, 0.9264, 0.3307], ["O", 0.9363, 0.0648, 0.6419], ["O", 0.4725, 0.8098, 0.5978], ["O", 0.3732, 0.9669, 0.3816], ["In", 0.3371, 0.5834, 0.3997], ["O", 0.7226, 0.6402, 0.7609], ["O", 0.036, 0.2173, 0.3403], ["O", 0.4665, 0.4023, 0.6487], ["In", 0.2649, 0.4662, 0.7337], ["O", 0.492, 0.8674, 0.8181], ["O", 0.2936, 0.3008, 0.8939], ["La", 0.5035, 0.7078, 0.5288], ["In", 0.8159, 0.0104, 0.7055], ["O", 0.0317, 0.9578, 0.2579], ["O", 0.9449, 0.4367, 0.325], ["O", 0.9519, 0.2972, 0.2489], ["O", 0.4423, 0.4766, 0.7528], ["In", 0.1386, 0.3386, 0.2846], ["In", 0.1011, 0.4397, 0.5124], ["In", 0.4458, 0.2321, 0.6123], ["La", 0.1247, 0.0611, 0.5213], ["In", 0.4091, 0.3019, 0.7162], ["In", 0.8615, 0.9228, 0.4564], ["O", 0.1829, 0.3045, 0.5001], ["O", 0.8911, 0.4199, 0.602], ["O", 0.7208, 0.9585, 0.8696], ["O", 0.0653, 0.0086, 0.7274], ["In", 0.3242, 0.8597, 0.8436], ["O", 0.3114, 0.1105, 0.6722], ["O", 0.1869, 0.767, 0.575], ["O", 0.0878, 0.4561, 0.7383], ["In", 0.908, 0.318, 0.781], ["O", 0.353, 0.7297, 0.3537], ["La", 0.0264, 0.5478, 0.2504], ["O", 0.6614, 0.2691, 0.3001], ["O", 0.8096, 0.9037, 0.7781], ["O", 0.7098, 0.5492, 0.4737], ["In", 0.4661, 0.1059, 0.4956], ["In", 0.0847, 0.2542, 0.4174], ["O", 0.2347, 0.7172, 0.8941], ["In", 0.2827, 0.6894, 0.6243], ["In", 0.7828, 0.1869, 0.4621], ["O", 0.6352, 0.9988, 0.6961], ["O", 0.8389, 0.2786, 0.705], ["In", 0.3404, 0.6431, 0.2823], ["O", 0.5747, 0.3793, 0.8366], ["O", 0.4129, 0.0597, 0.5738], ["O", 0.2554, 0.1995, 0.5882], ["O", 0.4861, 0.5717, 0.8649], ["O", 0.6706, 0.2453, 0.5], ["In", 0.2319, 0.0726, 0.2701], ["In", 0.6532, 0.5353, 0.5511], ["O", 0.7686, 0.0249, 0.4315], ["O", 0.3449, 0.8751, 0.6662], ["In", 0.9931, 0.3963, 0.6605], ["In", 0.5328, 0.2982, 0.2561], ["In", 0.6572, 0.6482, 0.4123], ["In", 0.6439, 0.179, 0.7163], ["In", 0.779, 0.4734, 0.3254], ["In", 0.8853, 0.059, 0.8308], ["O", 0.5145, 0.7383, 0.7377], ["O", 0.0292, 0.7658, 0.7281], ["O", 0.2569, 0.5694, 0.5568], ["O", 0.5971, 0.3524, 0.5679], ["In", 0.7206, 0.2811, 0.5783], ["In", 0.3699, 0.3664, 0.4723], ["In", 0.451, 0.8671, 0.7352], ["O", 0.8441, 0.4995, 0.4086], ["O", 0.4589, 0.0457, 0.7538], ["O", 0.8167, 0.0236, 0.277], ["La", 0.2889, 0.4048, 0.598], ["O", 0.1917, 0.499, 0.2429], ["O", 0.6773, 0.7748, 0.4749], ["O", 0.0495, 0.0671, 0.4361], ["O", 0.0865, 0.9438, 0.6083], ["In", 0.6591, 0.8575, 0.3014], ["O", 0.3338, 0.5646, 0.6647], ["In", 0.9114, 0.1568, 0.5774], ["In", 0.6568, 0.3684, 0.4378], ["O", 0.7843, 0.824, 0.6783], ["In", 0.0099, 0.4928, 0.4006], ["O", 0.9279, 0.2752, 0.5172], ["O", 0.3921, 0.1928, 0.3286], ["La", 0.8578, 0.8322, 0.5908], ["O", 0.2585, 0.9969, 0.4805], ["O", 0.212, 0.7221, 0.2732], ["O", 0.3307, 0.2012, 0.7859], ["O", 0.1565, 0.4688, 0.4321], ["La", 0.8293, 0.1973, 0.3292], ["In", 0.6214, 0.0444, 0.8505], ["O", 0.8971, 0.4918, 0.7798], ["O", 0.9441, 0.262, 0.8539], ["O", 0.4573, 0.4196, 0.271], ["O", 0.8435, 0.6371, 0.582], ["In", 0.0714, 0.6243, 0.7392], ["In", 0.1298, 0.1748, 0.7709], ["O", 0.4565, 0.4853, 0.5336], ["In", 0.9944, 0.6085, 0.58], ["O", 0.6349, 0.6745, 0.5927], ["O", 0.2712, 0.2773, 0.4021], ["La", 0.2312, 0.9558, 0.7408], ["O", 0.0692, 0.1104, 0.8469], ["O", 0.1067, 0.7035, 0.4087], ["O", 0.6121, 0.0011, 0.3284], ["La", 0.6083, 0.7553, 0.8137], ["La", 0.2471, 0.7856, 0.4848], ["O", 0.7661, 0.7638, 0.2851], ["La", 0.2442, 0.0711, 0.3996], ["In", 0.1196, 0.294, 0.8744], ["O", 0.0328, 0.579, 0.5026], ["In", 0.5458, 0.9959, 0.6182], ["La", 0.5737, 0.632, 0.6804], ["O", 0.6545, 0.2044, 0.4029], ["H", 0.8894, 0.0136, 0.2718], ["H", 0.9253, 0.2329, 0.2232], ["H", 0.2952, 0.2949, 0.24], ["H", 0.9925, 0.9488, 0.2252], ["H", 0.1453, 0.6818, 0.8884], ["H", 0.4782, 0.5596, 0.9014], ["H", 0.2649, 0.2115, 0.8922], ["H", 0.1946, 0.9845, 0.8544]]}, "definitions": "The barrier for holes is the channel's valence edge less the insulator's, and that for electrons is the insulator's conduction edge less the channel's. By our own rule, the glass's valence edge passes over one filled level for every 20 anions, which in oxides usually puts it 0.2 to 0.7 eV under the highest, and with nitrogen can put it further. Its conduction edge passes over up to as many empty levels that are spread over fewer than ten atoms.", "run_times": ["r²SCAN and HSE06 on the channel in our DFT code, 2 runs (3 to 12 atoms): 17 to 235 s each on 16 vCPUs (AMD EPYC, Intel Xeon).", "melt, quench and vibrations of the glass with PET-MAD, 6 runs (110 atoms): 834 to 1,153 s each on 4 vCPUs (Intel Xeon).", "r²SCAN relaxation of the glass in our DFT code, 6 runs (110 atoms): 163 to 472 s each on 16 vCPUs (AMD EPYC, Intel Xeon).", "levels of the glass in our DFT code, once with HSE06 and twice with dielectric-dependent PBE0, 6 runs (110 atoms): 335 to 518 s each on 16 vCPUs (AMD EPYC).", "melt and quench of the film with PET-MAD, 16 runs (162 atoms): 1,438 to 3,337 s each on 4 vCPUs (AMD EPYC, Intel Xeon).", "relaxation of the sheet on the film with PET-MAD and D3, 16 runs (198 atoms): 345 to 1,039 s each on 4 vCPUs (AMD EPYC, Intel Xeon).", "r²SCAN+rVV10 relaxation of the stack in our DFT code, 16 runs (198 atoms): 108 to 291 s each on 16 vCPUs (AMD EPYC, Intel Xeon)."]}